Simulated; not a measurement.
{"formula": "Mg3CuGa3", "space_group": "C2/m", "property": "Bader charges", "method": {"name": "r²SCAN, with Bader's analysis of the density", "program": "our DFT code", "known_error": "In our tests on over 100 crystals, our DFT code's and VASP's mean charges of an element differed by 0.01 e in the median, and by about 0.3 e at most, in perchlorates, where our DFT code's match a calculation with all the electrons."}, "notes": ["Sites are numbered by element in the order of the structure's list, and are given only where an element's atoms differ by 0.05 e or more.", "A Bader charge is not an oxidation state: in a salt it's usually smaller, and in an alloy it also counts how the atoms share the space.", "Our own script averages the atoms' charges, and gives any maximum of the density on a bond between two like atoms of a non-metal or metalloid to those atoms.", "Electrons between the atoms, as in an electride, count as an atom's unless the density has a maximum there."], "values": {"mean_charges_e": {"Mg": 1.55, "Cu": -0.96, "Ga": -1.23}, "charges_of_unlike_sites_e": {"Mg1": 1.58, "Mg2": 1.53, "Mg3": 1.54, "Ga1": -0.63, "Ga2": -1.53, "Ga3": -1.53}, "mean_basin_volumes_Å3": {"Mg": 7.0, "Cu": 20.6, "Ga": 28.6}}, "structure": {"cell": {"a": 9.688, "b": 4.141, "c": 13.389, "beta": 108.23}, "sites": [["Mg", "4i", 0.0284, 0, 0.3831], ["Mg", "4i", 0.1032, 0, 0.9196], ["Mg", "4i", 0.2378, 0, 0.2313], ["Cu", "4i", 0.2602, 0, 0.6098], ["Ga", "4i", 0.3596, 0, 0.4559], ["Ga", "4i", 0.386, 0, 0.9225], ["Ga", "4i", 0.4745, 0, 0.7638]], "relaxed_in": "r²SCAN", "starting_structure": "a calculated one from the Alexandria database"}, "ground_state": {"method": "r²SCAN", "program": "our DFT code", "energy_above_hull_meV_per_atom": 30, "magnetic_order": "none"}, "run_times": {"this_property": ["Our DFT code, r²SCAN single point with Bader charges (14 atoms, 400 k-points): 25 s on 16 vCPUs (AMD EPYC)."]}}